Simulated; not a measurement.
{"material": "amorphous SiO₂/largely crystalline HfO₂ with an oxide layer of 50% Ga and 50% Y", "family": "dipole layers between amorphous silica and largely crystalline hafnia", "design": {"dopant": "Ga", "codopant": "Y", "share": 50}, "added_cations_1e14_per_cm2": {"Ga": 3.63, "Y": 3.63}, "method": "Learned potentials made this structure. NEP89 quenched the two films, and PET-MAD relaxed them, and then, with every mass set to 25 u, melted the middle of the stack at 5000 K, held it at 3200 K for 4.5 ps, cooled it to 1400 K in 9 ps and then to 100 K, and relaxed it. r²SCAN at 500 eV (PAW, Γ point, dipole correction) then relaxed it for up to 12 steps, towards 0.12 eV/Å. Atoms tagged 0 stayed where the potentials put them, and those tagged 2 moved as one body. The undoped stacks' and crystalline oxides' values were calculated beforehand in the DFT code, with the same PAW files. A threshold shift is the vacuum step of a blank, which is the same stack with a layer of HfO₂, less this stack's.", "check_against_measurements": "This method missed its check: for six elements, differences between mean shifts were 0.32 V off, where 0.25 was allowed and predicting no change gives 0.44. That supports a large change's direction, and not its size. The other quantities are unchecked. No measured shift was compared for Ga. Measured with Y alone, in other stacks: −0.14 V for 0.1 nm of its oxide, and −0.22 V for 0.7 nm (Zheng et al., IEEE Transactions on Electron Devices, 2022).", "limits": "There is no silicon channel, gate metal or fixed charge, and the layer was put at the interface by hand. The potentials have no explicit long-range electrostatics. PET-MAD's energies favour large dipoles more than r²SCAN's do, so it probably exaggerates differences between layers. The slab's free faces can set its gap. The melt's height is fixed by an assumed volume for each oxide, which the added thickness mostly repeats.", "note": "This is one small glass. Its step scatters from glass to glass by 0.6 to 1.2 V, depending on the layer, so only the mean of many is a prediction. A state's shares are as the DFT code divides it among the atoms, and another division would give other shares.", "zero_of_the_shifts": "The blank only adds HfO₂ to HfO₂, which should shift nothing, yet its vacuum step lies 0.26 ± 0.05 V from that of the stack with no layer, for an unknown cause. So the zero of these shifts is unsure by about that much, and those from the blank were mostly more negative than the measured ones. This layer's mean shift is negative from the blank and positive from the stack with no layer, so the calculation doesn't show which way it moves a threshold.", "threshold_shift_of_all_cells_V": {"mean": -0.249, "standard_error": 0.071, "cells": 126, "mean_from_the_stack_with_no_layer": 0.009}, "r2SCAN": {"vacuum_step_hafnia_less_silica_eV": -0.871, "slab_gap_eV": 4.206, "highest_filled_state_shares": {"O": 0.95, "Si": 0.0, "Hf": 0.05, "Ga": 0.0, "Y": 0.0}, "lowest_empty_state_shares": {"O": 0.61, "Si": 0.12, "Hf": 0.02, "Ga": 0.13, "Y": 0.11}, "threshold_shift_V": -0.81, "largest_force_left_eV_per_angstrom": 0.096, "dopants": {"Ga": {"effective_coordination_number": 3.92, "oxygen_bond_angstrom": 1.841, "share_of_its_oxygens_on_Si": 0.8, "share_of_its_oxygens_on_Hf": 0.2}, "Y": {"effective_coordination_number": 5.12, "oxygen_bond_angstrom": 2.25, "share_of_its_oxygens_on_Si": 0.5, "share_of_its_oxygens_on_Hf": 0.44}}, "Si_O_Si_bridges": 40, "oxygens_on_one_Si": 16, "O_O_bonds": 0}, "structure_from_the_learned_potentials": {"cell_angstrom": [10.5, 10.5, 29.0], "elements": "O O Si O O Si O Si Si O O O Si O O O O O O O O O O Si O O O O O Si Si O Si Si O O O O Si O O O O Si Si O Si Si Si O O Si Si O Si O O O Si O O O Si O Si O O Si O O O Si O O Hf O O O Hf O Hf O O O O O O Hf O O Hf O O O O O Hf O Hf O Hf O Hf O Hf Hf O Hf Hf Hf O Hf O O Hf O O Hf O Hf O Hf O O O O O O O O Hf Hf O Hf O O O O Hf O Hf O O O O Ga Ga O O O O O Ga Y O O O Y O O Ga Y Y O", "tags": "10111001000001111011110001100110010111100010001010000010110100100001101012122121121112211211112112221122221222212121212211221221111211122221121211111111111111111111", "positions_angstrom": [[6.966, 6.902, 12.493], [4.267, 9.809, 8.801], [3.174, 1.096, 11.772], [10.057, 1.561, 13.343], [2.448, 4.653, 11.721], [1.011, 0.326, 6.754], [6.202, 9.382, 6.88], [9.809, 9.136, 14.98], [4.406, 6.244, 7.222], [1.91, 1.123, 5.652], [3.037, 5.492, 7.613], [6.726, 3.792, 5.193], [10.164, 8.204, 6.641], [1.083, 6.235, 10.005], [8.852, 10.394, 15.379], [4.096, 10.273, 12.219], [0.747, 9.941, 14.583], [7.624, 4.59, 7.611], [2.811, 8.785, 10.454], [9.17, 8.642, 13.522], [4.007, 2.475, 11.585], [2.536, 0.811, 10.307], [8.337, 10.475, 7.871], [10.288, 6.881, 9.182], [7.386, 8.302, 8.92], [1.82, 3.853, 9.32], [7.918, 9.463, 11.395], [5.408, 3.419, 7.474], [9.9, 5.67, 8.176], [4.15, 8.82, 11.409], [5.454, 6.47, 12.768], [10.489, 1.35, 7.459], [3.357, 1.663, 6.179], [1.264, 4.709, 10.584], [8.288, 2.269, 6.539], [3.876, 3.615, 13.81], [4.281, 7.666, 12.549], [5.002, 5.098, 11.987], [6.89, 9.437, 10.142], [9.252, 4.658, 5.689], [2.946, 2.609, 7.46], [0.332, 9.541, 6.028], [5.546, 8.703, 10.64], [2.288, 4.052, 7.788], [7.985, 3.82, 6.221], [8.599, 2.178, 9.175], [7.335, 2.088, 10.176], [4.647, 9.438, 7.26], [2.757, 10.037, 9.34], [0.233, 6.815, 6.006], [1.908, 10.267, 7.978], [6.268, 4.406, 8.464], [8.918, 1.454, 7.777], [4.84, 5.424, 5.857], [3.819, 3.978, 12.237], [10.433, 8.205, 8.255], [10.452, 4.023, 11.228], [6.475, 3.467, 9.811], [7.622, 9.087, 7.534], [9.292, 7.14, 10.453], [4.16, 0.255, 6.407], [5.475, 5.844, 8.431], [0.925, 1.035, 14.099], [4.175, 7.852, 7.013], [10.364, 5.351, 6.644], [8.543, 8.26, 6.481], [1.026, 4.237, 6.787], [8.071, 3.602, 15.074], [5.253, 6.223, 14.378], [4.233, 2.712, 5.263], [6.626, 0.589, 9.932], [5.255, 3.833, 5.878], [8.099, 4.218, 19.496], [6.685, 0.765, 23.747], [6.942, 2.439, 19.638], [6.688, 4.265, 23.757], [1.434, 0.763, 23.748], [5.571, 0.769, 20.166], [2.73, 9.506, 23.378], [3.968, 3.955, 16.367], [7.018, 6.016, 19.599], [9.455, 2.513, 21.988], [0.371, 9.587, 18.214], [0.144, 2.498, 18.246], [6.74, 4.519, 15.516], [9.127, 7.765, 23.8], [6.733, 6.012, 21.795], [4.274, 4.24, 18.447], [5.616, 4.305, 20.1], [6.73, 9.515, 21.79], [1.678, 5.999, 19.669], [0.29, 5.995, 18.139], [4.967, 7.961, 16.431], [5.595, 7.775, 19.974], [6.734, 2.522, 21.793], [7.461, 2.105, 14.865], [9.61, 4.316, 18.141], [1.482, 6.009, 21.795], [2.732, 2.509, 23.381], [6.686, 7.766, 23.749], [7.01, 9.526, 19.679], [2.822, 0.764, 19.931], [7.981, 9.512, 23.374], [4.202, 9.508, 21.988], [0.068, 0.763, 22.274], [7.982, 2.511, 23.378], [8.161, 0.717, 20.088], [7.982, 6.012, 23.38], [2.731, 6.007, 23.383], [0.067, 7.762, 22.274], [3.875, 7.759, 23.805], [4.253, 0.745, 18.49], [3.88, 4.258, 23.807], [8.056, 1.931, 17.919], [5.316, 7.76, 22.278], [0.324, 7.749, 20.059], [4.204, 6.01, 21.995], [9.576, 0.713, 18.605], [1.434, 7.759, 23.75], [0.071, 4.262, 22.278], [2.845, 4.2, 19.872], [1.762, 9.469, 19.689], [9.126, 0.76, 23.799], [9.453, 9.513, 21.982], [3.206, 9.457, 18.129], [3.874, 0.754, 23.801], [1.484, 2.519, 21.794], [2.834, 7.735, 19.938], [0.331, 4.276, 20.106], [5.812, 9.922, 18.07], [4.259, 7.696, 18.383], [5.321, 4.262, 22.282], [8.233, 6.246, 17.813], [1.613, 2.522, 19.689], [0.346, 0.778, 20.188], [4.207, 2.512, 21.994], [1.48, 9.51, 21.791], [9.13, 4.26, 23.801], [5.316, 0.76, 22.275], [8.142, 7.764, 19.795], [9.633, 7.832, 18.26], [1.437, 4.262, 23.756], [2.913, 2.423, 18.025], [9.454, 6.012, 21.991], [6.272, 9.98, 14.56], [8.511, 7.761, 11.961], [4.969, 4.467, 14.951], [3.145, 6.017, 18.158], [9.109, 3.922, 16.274], [2.089, 1.117, 12.948], [9.736, 8.0, 16.116], [1.481, 1.922, 15.326], [9.432, 3.135, 12.403], [7.962, 0.353, 13.348], [8.683, 4.156, 13.683], [7.926, 2.122, 11.699], [4.232, 0.848, 16.21], [7.015, 0.579, 16.462], [5.487, 2.477, 18.229], [8.339, 9.596, 18.025], [3.054, 2.324, 16.116], [6.776, 6.677, 16.177], [4.349, 9.474, 15.024], [5.682, 5.918, 18.023]]}, "structure_after_r2SCAN": {"cell_angstrom": [10.5, 10.5, 29.0], "elements": "O O Si O O Si O Si Si O O O Si O O O O O O O O O O Si O O O O O Si Si O Si Si O O O O Si O O O O Si Si O Si Si Si O O Si Si O Si O O O Si O O O Si O Si O O Si O O O Si O O Hf O O O Hf O Hf O O O O O O Hf O O Hf O O O O O Hf O Hf O Hf O Hf O Hf Hf O Hf Hf Hf O Hf O O Hf O O Hf O Hf O Hf O O O O O O O O Hf Hf O Hf O O O O Hf O Hf O O O O Ga Ga O O O O O Ga Y O O O Y O O Ga Y Y O", "tags": "10111001000001111011110001100110010111100010001010000010110100100001101012122121121112211211112112221122221222212121212211221221111211122221121211111111111111111111", "positions_angstrom": [[6.966, 7.044, 12.483], [4.267, 9.809, 8.801], [3.229, 1.261, 11.637], [10.086, 1.66, 13.17], [2.44, 4.725, 11.703], [1.011, 0.326, 6.754], [6.202, 9.382, 6.88], [9.913, 9.263, 14.816], [4.406, 6.244, 7.222], [1.91, 1.123, 5.652], [3.037, 5.492, 7.613], [6.726, 3.792, 5.193], [10.164, 8.204, 6.641], [1.125, 6.29, 9.954], [8.925, 10.495, 15.22], [4.146, 10.444, 12.118], [0.828, 10.092, 14.393], [7.624, 4.59, 7.611], [2.795, 8.879, 10.484], [9.264, 8.74, 13.384], [4.062, 2.626, 11.372], [2.568, 0.913, 10.203], [8.337, 10.475, 7.871], [10.288, 6.881, 9.182], [7.386, 8.302, 8.92], [1.854, 3.875, 9.322], [7.964, 9.52, 11.307], [5.408, 3.419, 7.474], [9.9, 5.67, 8.176], [4.162, 8.95, 11.393], [5.448, 6.603, 12.699], [10.489, 1.35, 7.459], [3.357, 1.663, 6.179], [1.28, 4.768, 10.549], [8.288, 2.269, 6.539], [4.007, 3.631, 13.636], [4.3, 7.854, 12.588], [4.975, 5.288, 11.833], [6.892, 9.471, 10.109], [9.252, 4.658, 5.689], [2.946, 2.609, 7.46], [0.332, 9.541, 6.028], [5.551, 8.747, 10.627], [2.288, 4.052, 7.788], [7.985, 3.82, 6.221], [8.599, 2.178, 9.175], [7.311, 2.103, 10.146], [4.647, 9.438, 7.26], [2.762, 10.083, 9.328], [0.233, 6.815, 6.006], [1.908, 10.267, 7.978], [6.268, 4.406, 8.464], [8.918, 1.454, 7.777], [4.84, 5.424, 5.857], [3.867, 4.092, 12.102], [10.433, 8.205, 8.255], [10.439, 4.107, 11.124], [6.467, 3.486, 9.802], [7.622, 9.087, 7.534], [9.298, 7.128, 10.443], [4.16, 0.255, 6.407], [5.475, 5.844, 8.431], [0.961, 1.187, 13.926], [4.175, 7.852, 7.013], [10.364, 5.351, 6.644], [8.543, 8.26, 6.481], [1.026, 4.237, 6.787], [8.112, 3.716, 14.906], [5.235, 6.26, 14.272], [4.233, 2.712, 5.263], [6.59, 0.618, 9.893], [5.255, 3.833, 5.878], [8.101, 4.363, 19.26], [6.69, 0.91, 23.504], [6.943, 2.586, 19.398], [6.693, 4.41, 23.514], [1.439, 0.908, 23.504], [5.576, 0.909, 19.922], [2.734, 9.651, 23.135], [3.956, 4.094, 16.171], [7.027, 6.158, 19.374], [9.46, 2.658, 21.744], [0.378, 9.745, 17.986], [0.14, 2.644, 18.024], [6.788, 4.608, 15.392], [9.132, 7.91, 23.556], [6.738, 6.157, 21.552], [4.273, 4.389, 18.237], [5.623, 4.453, 19.865], [6.735, 9.66, 21.546], [1.69, 6.145, 19.434], [0.307, 6.144, 17.911], [4.985, 8.1, 16.213], [5.601, 7.924, 19.735], [6.739, 2.667, 21.55], [7.525, 2.214, 14.689], [9.625, 4.477, 17.928], [1.487, 6.154, 21.552], [2.737, 2.654, 23.138], [6.691, 7.911, 23.505], [7.016, 9.668, 19.446], [2.833, 0.907, 19.706], [7.986, 9.657, 23.13], [4.207, 9.653, 21.744], [0.073, 0.908, 22.03], [7.987, 2.656, 23.134], [8.168, 0.861, 19.852], [7.987, 6.157, 23.137], [2.736, 6.152, 23.139], [0.072, 7.907, 22.031], [3.88, 7.904, 23.562], [4.254, 0.891, 18.267], [3.885, 4.402, 23.564], [8.049, 2.077, 17.694], [5.321, 7.904, 22.034], [0.334, 7.901, 19.82], [4.209, 6.155, 21.751], [9.585, 0.864, 18.372], [1.439, 7.904, 23.507], [0.076, 4.408, 22.034], [2.847, 4.342, 19.65], [1.773, 9.622, 19.452], [9.132, 0.905, 23.555], [9.458, 9.658, 21.739], [3.212, 9.598, 17.893], [3.88, 0.899, 23.557], [1.489, 2.664, 21.551], [2.844, 7.883, 19.708], [0.331, 4.427, 19.86], [5.815, 10.066, 17.837], [4.258, 7.835, 18.159], [5.326, 4.407, 22.038], [8.248, 6.385, 17.584], [1.611, 2.664, 19.456], [0.354, 0.922, 19.947], [4.212, 2.657, 21.751], [1.485, 9.655, 21.548], [9.135, 4.405, 23.558], [5.321, 0.905, 22.032], [8.148, 7.906, 19.566], [9.655, 7.976, 18.044], [1.442, 4.407, 23.512], [2.904, 2.56, 17.81], [9.46, 6.157, 21.748], [6.295, 10.112, 14.381], [8.541, 7.829, 11.918], [5.044, 4.496, 14.806], [3.146, 6.161, 17.928], [9.194, 4.044, 16.052], [2.14, 1.321, 12.798], [9.886, 8.124, 15.938], [1.461, 2.103, 15.147], [9.422, 3.217, 12.288], [8.004, 0.435, 13.221], [8.653, 4.298, 13.495], [7.904, 2.172, 11.652], [4.209, 0.994, 15.99], [7.054, 0.687, 16.276], [5.48, 2.625, 18.0], [8.341, 9.732, 17.795], [3.048, 2.474, 15.915], [6.76, 6.792, 15.982], [4.352, 9.616, 14.848], [5.68, 6.06, 17.804]]}, "run_times": ["melt and quench of 2 cells with the learned potential PET-MAD, 64 runs (164 atoms): 1,965 to 5,488 s each on 4 vCPUs (AMD EPYC, Intel Xeon).", "r²SCAN relaxation, 127 runs (164 atoms): 103 to 983 s each on 16 vCPUs (AMD EPYC, Intel Xeon).", "HSE06 single point, 4 runs (164 atoms): 441 to 606 s each on 16 vCPUs (AMD EPYC)."]}